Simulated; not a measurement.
{"formula": "Y4ScMg3", "space_group": "P4/mmm", "property": "relaxed structure and formation energy", "method": {"name": "r²SCAN", "program": "dft", "known_error": "On alloys and other crystals with few anions or none in our tests, it missed measured formation enthalpies by 0.05 eV per atom and volumes by 1.5% on average. Its competing phases and elements may have used one too. Put on one zero, their energies agreed within 0.13 meV per atom in nine of ten, but about one magnetic run in fifty ended in another state."}, "notes": ["A learned potential took the relaxation's first steps, and DFT finished it. No distortion of lower symmetry was looked for, except any that an order of spins or orbitals brings, so the crystal may be unstable against one.", "The hull is built from a list of measured and predicted phases of these elements, in the same method. Most of those were relaxed by a learned potential and then loosely by DFT, which in a few left the potential's cell as it was.", "In our tests the cohesive energies of 22 transition metals missed by 0.4 eV per atom on average, and a compound carries its elements' errors in proportion.", "The states at the Fermi level are averaged over about 0.1 eV.", "A label such as Y1 counts that element's sites, in the structure's order.", "Our list of phases has no other structure of this formula, so none was compared."], "caution": "Some of these results are doubtful; see the notes after them.", "structure": {"cell": {"a": 3.75, "c": 16.017}, "sites": [["Y", "2g", 0, 0, 0.13], ["Y", "2g", 0, 0, 0.378], ["Sc", "1c", 0.5, 0.5, 0], ["Mg", "1d", 0.5, 0.5, 0.5], ["Mg", "2h", 0.5, 0.5, 0.255]], "relaxed_in": "r²SCAN", "before_relaxation": {"source": "a calculated one from the Alexandria database", "space_group": "P4/mmm", "cell": {"a": 3.703, "c": 16.238}, "sites": [["Y", "2g", 0, 0, 0.1306], ["Y", "2g", 0, 0, 0.3802], ["Sc", "1c", 0.5, 0.5, 0], ["Mg", "1d", 0.5, 0.5, 0.5], ["Mg", "2h", 0.5, 0.5, 0.2562]]}}, "values": {"formation_energy_eV_per_atom": -0.063, "energy_above_hull_meV_per_atom": 22, "cohesive_energy_eV_per_atom": 3.27, "band_gap_eV": 0.0, "states_at_fermi_level_per_eV_per_atom": 1.1, "unenhanced_sommerfeld_coefficient_mJ_per_K2_per_mol_of_atoms": 2.6, "density_g_per_cm3": 3.49, "volume_Å3_per_atom": 28.15, "magnetic_order": "antiferromagnetic", "kind_of_order_is_decided_in_this_method": true, "net_moment_μB_per_formula_unit": 0.0, "dimensions_of_bonding": 3, "is_polar": false, "nearest_neighbours_Å": {"Y–Mg": 3.29, "Y–Sc": 3.37}, "neighbours": {"Y1": "4 Mg at 3.32 Å, 4 Sc at 3.37 Å and 4 Y at 3.75 Å", "Y2": "8 Mg (4 at 3.29 and 4 at 3.30 Å) and 4 Y at 3.75 Å", "Sc": "8 Y at 3.37 Å and 4 Sc at 3.75 Å", "Mg1": "8 Y at 3.29 Å", "Mg2": "8 Y (4 at 3.30 and 4 at 3.32 Å)"}, "shortest_distances_of_other_pairs_Å": {"Mg–Mg": 3.75}, "lowest_mixture_of_other_formulas": [{"formula": "YMg", "space_group": "Pm-3m", "share_of_atoms": 0.75, "formation_energy_eV_per_atom": -0.112, "structure_is_from": "the Materials Project"}, {"formula": "Sc", "share_of_atoms": 0.125}, {"formula": "Y", "share_of_atoms": 0.125}], "energy_above_that_mixture_meV_per_atom": 22}, "notes_on_the_results": {"notes": ["The formation energy is relative to hcp Y (ferromagnetic in r²SCAN, unlike the real metal; the moments lower it by about 40 meV per atom), hcp Sc (ferromagnetic in r²SCAN, unlike the real metal; the moments lower it by about 40 meV per atom) and hcp Mg.", "The relaxed crystal is itself among the listed phases, one from Alexandria.", "DFT often gives a metal weak moments that the real one lacks, so this one's may not be real."]}, "run_times": {"relaxation_and_ground_state": ["The learned potential PET-MAD, first guess at the structure, which DFT may not use (8 atoms): 13 s on 4 vCPUs (AMD EPYC).", "r²SCAN single point, 6 runs (8 atoms): from 9 s (36 k-points, spin-polarised) to 86 s (256 k-points, spin-polarised, light settings) on 4 vCPUs (AMD EPYC), summing to 3.0 min.", "r²SCAN single point, 10 runs (16 atoms, 128 k-points, spin-polarised, light settings): 12 to 37 s each on 16 vCPUs (AMD EPYC), summing to 3.4 min.", "r²SCAN relaxation, 4 runs (8 atoms, spin-polarised): from 15 s (196 k-points, 4 steps) to 60 s (392 k-points, 5 steps) on 16 vCPUs (AMD EPYC), summing to 2.3 min.", "r²SCAN single point with band energies (8 atoms, 392 k-points, bands at 124 k-points, spin-polarised): 47 s on 16 vCPUs (AMD EPYC).", "Together these used 1.9 vCPU-hours."]}}